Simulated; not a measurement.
{"material": "VIr₃ on GaAs(001)", "family": "metallic compounds on III–V and II–VI semiconductors", "design": {"semiconductor": "GaAs", "face": "(001)", "contact": "VIr3"}, "name": "VIr₃ on GaAs(001)", "semiconductor": "GaAs", "semiconductor_face": "(001)", "contact": "VIr3", "contact_structure": "relaxed from COD 1538096", "contact_space_group": "Pm-3m", "spin": "none, so any magnetic order is left out", "terminating_element": null, "segregated_element": null, "method": "Periodic cells of alternating semiconductor and contact, each with two interfaces and its own orientation of the contact, which takes the strain. The learned potential PET-MAD chose each cell's endings and arrangement. Our DFT code then relaxed all but the semiconductor's middle in r²SCAN (PAW, 480 eV). A barrier joins r²SCAN's Fermi level to the bulk's HSE06 band edges through the electrostatic potential in that middle, with spin–orbit coupling in the valence edge. It and the interface energy are means of the cell's two interfaces. The interface energy is against the bulk semiconductor and the strained contact, whose strain energy is the learned potential's, at the chemical potentials given, which are in the middle of any range that is left free, and against the pure element for any added atoms. That with no reservoir has each cell at the potentials that favour it least, of those that the two crystals allow. A relaxation has settled once its forces are under 0.12 eV/Å and the next step promises under 0.03 eV, or once they are under 0.35 eV/Å and two steps have gained under 0.03 eV.", "check_against_measurements": {"summary": "This method failed its comparison with measurements on such contacts. Against 47 published barriers of cleanly laid contacts on III–V crystals, nearly all pure metals and two on an antimony-covered face, it was 0.30 eV off (root mean square), and 0.19 eV too low on average. The difference between two contacts on one crystal was 0.22 eV off, which is worse than the 0.17 eV of predicting none, though the difference between two semiconductors under one metal did beat that. These compounds, the ordered alloys and interface energies are unchecked. So these values are this method's, and aren't known to be a real contact's.", "properties": {}}, "notes": ["arsenic's chemical potential is against its layers as r²SCAN relaxed them, which lie much further apart than in grey arsenic", "every interface is clean and at 0 K; the search lets the outer 3 to 4 Å of each crystal mix, which for a reactive metal can take up most or all of the contact, as that may be only 11 Å thick", "the search is short and can miss the lowest arrangement, and the barriers have no image lowering or band bending", "the k-mesh is shifted to leave out the zone's centre, so states at a band's very edge aren't sampled; a negative barrier means that the Fermi level lies in the band, and its size is rough", "VASP supplied the band edges' small steps from the k-mesh to the true extrema, and the spin–orbit shift"], "caution": "Some of these results are doubtful; see the notes after them.", "electron_barrier_eV": 0.67, "hole_barrier_eV": 0.56, "hse06_band_gap_eV": 1.23, "interface_energy_J_per_m2": 1.13, "interface_energy_with_no_reservoir_J_per_m2": 1.46, "values_are": "means over the cells", "cells_without_a_result": 0, "barrier_standard_error_eV": 0.15, "barrier_standard_error_is": "from these cells' scatter", "chemical_potentials_against_the_elements_eV": {"Ga": -0.45, "As": -0.45, "V": -1.07, "Ir": -0.36}, "cells": [{"contact_face": "(110)", "contact_strains_percent": [5.2, -0.8], "area_angstrom2": 64.3, "formula": "As35Ga33Ir48V15", "electron_barrier_eV": 0.71, "hole_barrier_eV": 0.51, "interface_energy_J_per_m2": 1.36, "rough_electron_barriers_at_the_semiconductors_upper_and_lower_faces_from_the_field_in_its_middle_eV": [0.63, 0.79], "k_mesh": [6, 2, 1], "largest_force_eV_per_angstrom": 0.051, "relaxation_settled": true, "thickest_mixed_layer_angstrom": 0.2, "contact_atoms": 63, "contact_atoms_over_3.6_angstrom_from_the_semiconductors": 37, "structure_from_the_learned_potential": {"lattice_angstrom": [[4.01, 4.01, 0.0], [-8.019, 8.019, 0.0], [-4.36, 0.486, 38.042]], "species": ["Ir", "Ir", "Ir", "Ir", "Ir", "Ir", "V", "V", "V", "Ir", "Ir", "Ir", "As", "As", "Ir", "Ir", "Ir", "Ir", "As", "Ga", "Ga", "As", "Ga", "Ga", "Ga", "As", "As", "As", "As", "Ga", "Ga", "Ga", "Ga", "As", "As", "As", "As", "Ga", "Ga", "Ga", "Ga", "As", "As", "As", "As", "Ga", "Ga", "Ga", "Ga", "As", "As", "As", "As", "Ga", "Ga", "Ga", "Ga", "As", "As", "As", "As", "Ga", "Ga", "Ga", "Ga", "As", "As", "As", "As", "Ga", "Ga", "Ga", "Ga", "As", "As", "As", "As", "Ga", "As", "As", "Ga", "Ga", "As", "Ir", "Ir", "Ir", "Ir", "Ir", "Ga", "Ir", "Ir", "Ir", "V", "V", "V", "Ir", "Ir", "Ir", "Ir", "Ir", "Ir", "V", "V", "V", "Ir", "Ir", "Ir", "Ir", "Ir", "Ir", "Ir", "Ir", "Ir", "V", "V", "V", "Ir", "Ir", "Ir", "Ir", "Ir", "Ir", "Ir", "Ir", "Ir", "V", "V", "V", "Ir", "Ir", "Ir"], "cartesian_positions_angstrom": [[0.808, 7.239, -15.07], [3.41, 4.598, -15.082], [-5.892, 5.888, -15.052], [1.472, 2.527, -15.064], [-1.233, 5.256, -15.064], [-3.92, 7.898, -15.041], [-3.57, 5.515, -13.912], [-0.759, 2.933, -13.854], [-6.413, 8.214, -13.829], [1.072, 4.841, -13.769], [-4.196, 10.31, -13.765], [-1.546, 7.582, -13.721], [0.396, 6.799, -12.451], [-3.475, 8.375, -12.432], [-0.615, 0.625, -12.405], [-1.456, 5.046, -12.393], [-5.677, 6.127, -12.368], [1.495, 2.463, -12.372], [-0.688, 2.899, -11.268], [-3.519, 5.757, -11.24], [-6.426, 8.286, -11.118], [3.008, 2.994, -10.549], [-1.148, 5.844, -9.927], [-1.993, 9.883, -9.885], [1.455, 6.192, -9.613], [-1.971, 7.858, -8.597], [-6.049, 7.984, -8.622], [2.004, 4.075, -8.53], [-2.034, 4.154, -8.332], [-4.018, 8.007, -7.199], [-8.013, 8.018, -7.141], [0.0, 3.92, -7.041], [-0.067, 8.086, -7.019], [0.016, 1.945, -5.643], [0.014, 6.006, -5.681], [-4.04, 6.073, -5.654], [-4.007, 10.006, -5.722], [-6.015, 6.015, -4.253], [2.005, 2.005, -4.253], [2.005, 6.015, -4.253], [-2.005, 6.015, -4.253], [-6.015, 8.019, -2.835], [2.005, 4.01, -2.835], [-2.005, 4.01, -2.835], [-2.005, 8.019, -2.835], [-4.01, 4.01, -1.418], [-4.01, 8.019, -1.418], [4.01, 4.01, -1.418], [0.0, 4.01, -1.418], [-4.01, 6.015, 0.0], [-4.01, 10.024, 0.0], [0.0, 2.005, 0.0], [0.0, 6.015, 0.0], [2.005, 6.015, 1.418], [-2.005, 6.015, 1.418], [-6.015, 6.015, 1.418], [2.005, 2.005, 1.418], [-2.005, 4.01, 2.835], [-2.005, 8.019, 2.835], [-6.015, 8.019, 2.835], [2.005, 4.01, 2.835], [4.01, 4.01, 4.253], [0.0, 4.01, 4.253], [0.0, 8.019, 4.253], [-4.01, 8.019, 4.253], [0.009, 2.018, 5.724], [-0.04, 5.974, 5.599], [-4.021, 6.06, 5.674], [-3.988, 10.016, 5.751], [-2.088, 2.02, 7.017], [-1.996, 6.081, 7.056], [-5.972, 6.063, 7.186], [2.025, 2.028, 7.21], [-2.709, 4.051, 8.303], [-1.226, 7.954, 8.49], [1.926, 4.148, 8.554], [-5.87, 8.019, 8.681], [0.006, 0.189, 9.815], [-4.335, 6.62, 10.306], [-1.5, 3.511, 10.397], [1.402, 4.879, 10.938], [-1.277, 7.317, 10.949], [-3.618, 9.966, 11.015], [-0.856, 5.045, 12.184], [-5.506, 5.648, 12.214], [-3.569, 7.806, 12.237], [3.497, 4.067, 12.246], [-3.022, 3.075, 12.249], [1.592, 2.205, 12.433], [-0.651, 2.658, 13.556], [-5.965, 8.0, 13.573], [-3.182, 5.432, 13.63], [1.415, 4.864, 13.63], [-1.349, 7.294, 13.627], [-3.764, 10.07, 13.658], [-5.555, 5.694, 14.909], [-0.88, 5.001, 14.89], [-0.245, 0.369, 14.908], [-2.936, 3.071, 14.919], [-3.633, 7.727, 14.92], [1.726, 2.338, 14.968], [-3.186, 5.433, 16.243], [-5.977, 8.007, 16.204], [-0.623, 2.647, 16.198], [-1.269, 7.362, 16.241], [-3.905, 10.071, 16.267], [1.439, 4.73, 16.251], [-0.906, 5.046, 17.591], [-3.586, 7.728, 17.61], [1.795, 2.405, 17.62], [-2.93, 3.055, 17.605], [-5.577, 5.697, 17.604], [-0.235, 0.386, 17.606], [-1.279, 7.344, 18.923], [-3.931, 10.034, 18.914], [1.389, 4.671, 18.93], [-3.234, 5.396, 18.946], [-5.918, 8.064, 18.942], [-0.561, 2.728, 18.934], [-2.885, 3.046, 20.285], [-5.566, 5.745, 20.287], [-0.252, 0.388, 20.292], [-0.906, 5.06, 20.276], [-3.567, 7.735, 20.286], [1.758, 2.368, 20.288], [-3.315, 5.308, 21.604], [-5.966, 8.03, 21.636], [-0.532, 2.726, 21.61], [-1.214, 7.418, 21.6], [-3.906, 10.08, 21.609], [1.414, 4.698, 21.632]]}, "structure_relaxed_in_r2scan": {"lattice_angstrom": [[4.01, 4.01, 0.0], [-8.019, 8.019, 0.0], [-4.42, 0.447, 37.933]], "species": ["Ir", "Ir", "Ir", "Ir", "Ir", "Ir", "V", "V", "V", "Ir", "Ir", "Ir", "As", "As", "Ir", "Ir", "Ir", "Ir", "As", "Ga", "Ga", "As", "Ga", "Ga", "Ga", "As", "As", "As", "As", "Ga", "Ga", "Ga", "Ga", "As", "As", "As", "As", "Ga", "Ga", "Ga", "Ga", "As", "As", "As", "As", "Ga", "Ga", "Ga", "Ga", "As", "As", "As", "As", "Ga", "Ga", "Ga", "Ga", "As", "As", "As", "As", "Ga", "Ga", "Ga", "Ga", "As", "As", "As", "As", "Ga", "Ga", "Ga", "Ga", "As", "As", "As", "As", "Ga", "As", "As", "Ga", "Ga", "As", "Ir", "Ir", "Ir", "Ir", "Ir", "Ga", "Ir", "Ir", "Ir", "V", "V", "V", "Ir", "Ir", "Ir", "Ir", "Ir", "Ir", "V", "V", "V", "Ir", "Ir", "Ir", "Ir", "Ir", "Ir", "Ir", "Ir", "Ir", "V", "V", "V", "Ir", "Ir", "Ir", "Ir", "Ir", "Ir", "Ir", "Ir", "Ir", "V", "V", "V", "Ir", "Ir", "Ir"], "cartesian_positions_angstrom": [[0.87, 7.282, -15.018], [3.535, 4.645, -15.036], [-5.807, 5.928, -15.011], [1.509, 2.576, -15.017], [-1.156, 5.299, -15.041], [-3.845, 7.928, -14.991], [-3.486, 5.56, -13.899], [-0.706, 2.901, -13.791], [-6.344, 8.298, -13.768], [1.153, 4.894, -13.764], [-4.114, 10.359, -13.751], [-1.478, 7.615, -13.696], [0.466, 6.838, -12.421], [-3.459, 8.369, -12.468], [-0.554, 0.655, -12.364], [-1.372, 5.08, -12.389], [-5.642, 6.17, -12.316], [1.562, 2.52, -12.332], [-0.601, 2.95, -11.224], [-3.477, 5.676, -11.23], [-6.364, 8.356, -11.069], [3.099, 2.999, -10.498], [-1.142, 5.832, -9.895], [-2.103, 9.904, -9.873], [1.406, 6.191, -9.589], [-1.995, 7.864, -8.596], [-6.047, 8.007, -8.593], [2.028, 4.086, -8.511], [-2.048, 4.149, -8.306], [-4.01, 8.011, -7.183], [-8.008, 8.033, -7.11], [0.002, 3.91, -7.045], [-0.093, 8.092, -7.011], [0.014, 1.957, -5.626], [0.008, 6.002, -5.684], [-4.042, 6.078, -5.644], [-4.006, 10.012, -5.711], [-6.015, 6.015, -4.253], [2.005, 2.005, -4.253], [2.005, 6.015, -4.253], [-2.005, 6.015, -4.253], [-6.015, 8.019, -2.835], [2.005, 4.01, -2.835], [-2.005, 4.01, -2.835], [-2.005, 8.019, -2.835], [-4.01, 4.01, -1.418], [-4.01, 8.019, -1.418], [4.01, 4.01, -1.418], [0.0, 4.01, -1.418], [-4.01, 6.015, 0.0], [-4.01, 10.024, 0.0], [0.0, 2.005, 0.0], [0.0, 6.015, 0.0], [2.005, 6.015, 1.418], [-2.005, 6.015, 1.418], [-6.015, 6.015, 1.418], [2.005, 2.005, 1.418], [-2.005, 4.01, 2.835], [-2.005, 8.019, 2.835], [-6.015, 8.019, 2.835], [2.005, 4.01, 2.835], [4.01, 4.01, 4.253], [0.0, 4.01, 4.253], [0.0, 8.019, 4.253], [-4.01, 8.019, 4.253], [0.016, 2.015, 5.722], [-0.038, 5.97, 5.591], [-4.026, 6.057, 5.654], [-3.989, 10.022, 5.735], [-2.082, 2.017, 7.015], [-2.005, 6.054, 7.039], [-5.975, 6.062, 7.172], [2.038, 2.034, 7.202], [-2.746, 4.036, 8.281], [-1.256, 7.938, 8.457], [1.951, 4.146, 8.561], [-5.84, 8.018, 8.666], [0.048, 0.253, 9.794], [-4.28, 6.607, 10.238], [-1.465, 3.505, 10.326], [1.403, 4.878, 10.924], [-1.293, 7.31, 10.913], [-3.573, 9.956, 10.977], [-0.858, 5.05, 12.123], [-5.458, 5.643, 12.168], [-3.563, 7.804, 12.203], [3.572, 4.134, 12.211], [-3.002, 3.152, 12.195], [1.555, 2.165, 12.365], [-0.655, 2.667, 13.549], [-5.942, 7.989, 13.558], [-3.177, 5.421, 13.62], [1.389, 4.883, 13.539], [-1.301, 7.338, 13.582], [-3.76, 10.052, 13.567], [-5.573, 5.697, 14.862], [-0.859, 5.038, 14.852], [-0.191, 0.411, 14.879], [-2.938, 3.016, 14.873], [-3.605, 7.709, 14.887], [1.723, 2.323, 14.922], [-3.182, 5.434, 16.179], [-5.936, 8.049, 16.127], [-0.59, 2.692, 16.128], [-1.245, 7.379, 16.21], [-3.909, 10.071, 16.196], [1.448, 4.703, 16.181], [-0.897, 5.056, 17.536], [-3.55, 7.747, 17.561], [1.799, 2.408, 17.567], [-2.922, 3.047, 17.549], [-5.581, 5.7, 17.549], [-0.251, 0.354, 17.556], [-1.252, 7.371, 18.876], [-3.923, 10.042, 18.841], [1.428, 4.692, 18.868], [-3.227, 5.395, 18.883], [-5.901, 8.062, 18.885], [-0.557, 2.716, 18.877], [-2.87, 3.064, 20.223], [-5.563, 5.729, 20.208], [-0.229, 0.392, 20.218], [-0.904, 5.044, 20.22], [-3.574, 7.726, 20.218], [1.767, 2.385, 20.211], [-3.282, 5.342, 21.534], [-5.931, 8.045, 21.588], [-0.559, 2.695, 21.543], [-1.218, 7.408, 21.517], [-3.911, 10.076, 21.551], [1.462, 4.725, 21.554]]}}, {"contact_face": "(100)", "contact_strains_percent": [5.2, 5.2], "area_angstrom2": 64.3, "formula": "As36Ga32Ir44V12", "electron_barrier_eV": 0.22, "hole_barrier_eV": 1.0, "interface_energy_J_per_m2": 0.68, "k_mesh": [4, 4, 1], "largest_force_eV_per_angstrom": 0.063, "relaxation_settled": true, "thickest_mixed_layer_angstrom": 0.0, "contact_atoms": 56, "contact_atoms_over_3.6_angstrom_from_the_semiconductors": 32, "structure_from_the_learned_potential": {"lattice_angstrom": [[8.019, 0.0, 0.0], [0.0, 8.019, 0.0], [4.0, 0.01, 36.76]], "species": ["Ir", "Ir", "Ir", "Ir", "V", "V", "V", "V", "Ir", "Ir", "Ir", "Ir", "Ir", "Ir", "Ir", "Ir", "As", "As", "As", "As", "Ga", "Ga", "Ga", "Ga", "As", "As", "As", "As", "Ga", "Ga", "Ga", "Ga", "As", "As", "As", "As", "Ga", "Ga", "Ga", "Ga", "As", "As", "As", "As", "Ga", "Ga", "Ga", "Ga", "As", "As", "As", "As", "Ga", "Ga", "Ga", "Ga", "As", "As", "As", "As", "Ga", "Ga", "Ga", "Ga", "As", "As", "As", "As", "Ga", "Ga", "Ga", "Ga", "As", "As", "As", "As", "Ga", "Ga", "Ga", "Ga", "As", "As", "As", "As", "Ir", "Ir", "Ir", "Ir", "Ir", "Ir", "Ir", "Ir", "V", "V", "V", "V", "Ir", "Ir", "Ir", "Ir", "Ir", "Ir", "Ir", "Ir", "Ir", "Ir", "Ir", "Ir", "V", "V", "V", "V", "Ir", "Ir", "Ir", "Ir", "Ir", "Ir", "Ir", "Ir", "Ir", "Ir", "Ir", "Ir"], "cartesian_positions_angstrom": [[0.218, 6.032, -14.757], [4.227, 2.023, -14.757], [3.798, 5.979, -14.759], [7.808, 1.97, -14.758], [2.035, 4.206, -14.714], [6.044, 0.197, -14.714], [1.986, 7.8, -14.715], [5.996, 3.79, -14.716], [2.008, 1.994, -13.359], [6.018, 6.004, -13.36], [4.014, 4.001, -12.961], [0.004, 8.011, -12.962], [0.003, 4.001, -13.0], [4.012, 8.011, -13.001], [2.011, 6.003, -12.74], [6.02, 1.994, -12.741], [3.728, 1.983, -11.527], [0.286, 2.009, -11.528], [7.736, 5.993, -11.527], [4.296, 6.019, -11.529], [6.014, 1.998, -10.164], [2.004, 6.008, -10.164], [6.015, 6.01, -9.695], [2.006, 2.0, -9.695], [6.014, 3.896, -8.536], [6.018, 0.104, -8.534], [2.004, 7.905, -8.536], [2.008, 4.114, -8.534], [0.002, -0.002, -7.092], [0.0, 4.007, -7.096], [4.011, 4.008, -7.092], [4.01, -0.002, -7.096], [4.024, 6.012, -5.684], [3.996, 2.002, -5.684], [8.006, 6.011, -5.684], [8.034, 2.003, -5.684], [6.015, 2.005, -4.253], [6.015, 6.015, -4.253], [2.005, 2.005, -4.253], [2.005, 6.015, -4.253], [6.015, 4.01, -2.835], [6.015, 0.0, -2.835], [2.005, 4.01, -2.835], [2.005, 0.0, -2.835], [0.0, 0.0, -1.418], [0.0, 4.01, -1.418], [4.01, 0.0, -1.418], [4.01, 4.01, -1.418], [0.0, 2.005, 0.0], [0.0, 6.015, 0.0], [4.01, 2.005, 0.0], [4.01, 6.015, 0.0], [2.005, 6.015, 1.418], [2.005, 2.005, 1.418], [6.015, 6.015, 1.418], [6.015, 2.005, 1.418], [2.005, 0.0, 2.835], [2.005, 4.01, 2.835], [6.015, 0.0, 2.835], [6.015, 4.01, 2.835], [4.01, 4.01, 4.253], [4.01, 0.0, 4.253], [8.019, 4.01, 4.253], [8.019, 0.0, 4.253], [4.008, 6.0, 5.683], [4.01, 2.019, 5.684], [8.02, 6.028, 5.683], [8.018, 1.99, 5.683], [6.013, 6.017, 7.091], [2.003, 2.008, 7.091], [6.014, 2.008, 7.096], [2.004, 6.018, 7.096], [6.124, 4.014, 8.535], [1.898, 4.008, 8.535], [5.907, 8.018, 8.535], [2.114, 0.004, 8.535], [4.01, 4.012, 9.696], [0.0, 0.002, 9.695], [0.002, 4.012, 10.164], [4.012, 0.002, 10.164], [0.008, 6.297, 11.522], [-0.021, 1.721, 11.527], [4.018, 2.286, 11.521], [3.989, 5.732, 11.526], [4.006, 0.0, 12.742], [-0.004, 4.01, 12.742], [6.008, 2.004, 13.003], [1.998, 6.014, 13.003], [6.007, 6.014, 12.962], [1.998, 2.005, 12.962], [-0.006, -0.0, 13.354], [4.004, 4.009, 13.351], [2.203, 8.042, 14.714], [5.806, 7.99, 14.712], [1.798, 3.981, 14.712], [6.211, 4.032, 14.714], [3.974, 1.792, 14.76], [-0.036, 5.801, 14.76], [4.032, 6.226, 14.76], [0.022, 2.218, 14.76], [4.001, 4.012, 16.401], [4.005, 0.003, 16.737], [-0.004, 4.013, 16.738], [-0.009, 0.002, 16.4], [1.996, 6.016, 16.506], [1.996, 2.004, 16.671], [6.006, 6.014, 16.671], [6.006, 2.007, 16.506], [2.129, 4.126, 18.377], [1.893, 7.876, 18.381], [5.902, 3.865, 18.381], [6.139, 8.136, 18.377], [3.884, 5.919, 18.384], [4.106, 2.112, 18.382], [8.116, 6.123, 18.382], [7.895, 1.908, 18.383], [4.004, 4.014, 20.251], [4.001, 0.004, 20.099], [-0.009, 4.014, 20.098], [-0.006, 0.004, 20.251], [1.998, 6.017, 20.371], [1.996, 2.008, 20.02], [6.005, 6.017, 20.019], [6.007, 2.007, 20.37]]}, "structure_relaxed_in_r2scan": {"lattice_angstrom": [[8.019, 0.0, 0.0], [0.0, 8.019, 0.0], [4.011, 0.002, 36.679]], "species": ["Ir", "Ir", "Ir", "Ir", "V", "V", "V", "V", "Ir", "Ir", "Ir", "Ir", "Ir", "Ir", "Ir", "Ir", "As", "As", "As", "As", "Ga", "Ga", "Ga", "Ga", "As", "As", "As", "As", "Ga", "Ga", "Ga", "Ga", "As", "As", "As", "As", "Ga", "Ga", "Ga", "Ga", "As", "As", "As", "As", "Ga", "Ga", "Ga", "Ga", "As", "As", "As", "As", "Ga", "Ga", "Ga", "Ga", "As", "As", "As", "As", "Ga", "Ga", "Ga", "Ga", "As", "As", "As", "As", "Ga", "Ga", "Ga", "Ga", "As", "As", "As", "As", "Ga", "Ga", "Ga", "Ga", "As", "As", "As", "As", "Ir", "Ir", "Ir", "Ir", "Ir", "Ir", "Ir", "Ir", "V", "V", "V", "V", "Ir", "Ir", "Ir", "Ir", "Ir", "Ir", "Ir", "Ir", "Ir", "Ir", "Ir", "Ir", "V", "V", "V", "V", "Ir", "Ir", "Ir", "Ir", "Ir", "Ir", "Ir", "Ir", "Ir", "Ir", "Ir", "Ir"], "cartesian_positions_angstrom": [[0.217, 6.014, -14.734], [4.227, 2.005, -14.734], [3.793, 6.012, -14.734], [7.802, 2.002, -14.734], [2.004, 4.182, -14.655], [6.013, 0.172, -14.655], [2.01, 7.841, -14.654], [6.02, 3.831, -14.655], [2.005, 2.003, -13.278], [6.015, 6.013, -13.278], [4.01, 4.008, -12.961], [0.0, 8.018, -12.961], [-0.001, 4.009, -12.964], [4.008, 8.018, -12.964], [2.005, 6.014, -12.789], [6.014, 2.004, -12.789], [3.766, 2.004, -11.471], [0.242, 2.003, -11.472], [7.776, 6.013, -11.471], [4.252, 6.013, -11.472], [6.014, 2.005, -10.154], [2.004, 6.014, -10.154], [6.014, 6.014, -9.717], [2.004, 2.004, -9.717], [6.013, 3.909, -8.534], [6.014, 0.1, -8.534], [2.004, 7.918, -8.534], [2.004, 4.11, -8.534], [-0.001, -0.0, -7.101], [-0.001, 4.009, -7.102], [4.009, 4.01, -7.101], [4.009, -0.0, -7.102], [4.024, 6.014, -5.676], [3.995, 2.005, -5.676], [8.004, 6.014, -5.677], [8.034, 2.005, -5.676], [6.015, 2.005, -4.253], [6.015, 6.015, -4.253], [2.005, 2.005, -4.253], [2.005, 6.015, -4.253], [6.015, 4.01, -2.835], [6.015, 0.0, -2.835], [2.005, 4.01, -2.835], [2.005, 0.0, -2.835], [0.0, 0.0, -1.418], [0.0, 4.01, -1.418], [4.01, 0.0, -1.418], [4.01, 4.01, -1.418], [0.0, 2.005, 0.0], [0.0, 6.015, 0.0], [4.01, 2.005, 0.0], [4.01, 6.015, 0.0], [2.005, 6.015, 1.418], [2.005, 2.005, 1.418], [6.015, 6.015, 1.418], [6.015, 2.005, 1.418], [2.005, 0.0, 2.835], [2.005, 4.01, 2.835], [6.015, 0.0, 2.835], [6.015, 4.01, 2.835], [4.01, 4.01, 4.253], [4.01, 0.0, 4.253], [8.019, 4.01, 4.253], [8.019, 0.0, 4.253], [4.007, 6.018, 5.678], [4.015, 2.002, 5.678], [8.023, 6.009, 5.676], [8.015, 2.01, 5.675], [6.016, 6.016, 7.094], [2.005, 2.004, 7.092], [6.016, 2.004, 7.112], [2.005, 6.016, 7.111], [5.979, 4.02, 8.526], [2.043, 4.0, 8.525], [6.05, 8.01, 8.528], [1.97, 0.01, 8.528], [4.011, 4.01, 10.008], [0.001, 0.0, 10.004], [0.001, 4.01, 9.855], [4.011, 0.001, 9.854], [0.05, 5.956, 11.397], [-0.046, 2.064, 11.397], [4.059, 1.944, 11.397], [3.963, 6.076, 11.397], [4.012, 0.001, 13.034], [0.002, 4.011, 13.031], [6.016, 2.005, 13.016], [2.006, 6.016, 13.016], [6.016, 6.016, 12.873], [2.006, 2.006, 12.873], [0.001, 0.001, 12.932], [4.011, 4.01, 12.93], [1.981, 8.134, 14.613], [6.048, 7.904, 14.613], [2.038, 3.894, 14.612], [5.991, 4.124, 14.613], [3.911, 2.042, 14.731], [-0.098, 6.051, 14.731], [4.11, 5.979, 14.73], [0.1, 1.97, 14.73], [4.008, 4.012, 16.586], [4.006, 0.002, 16.555], [-0.004, 4.011, 16.555], [-0.002, 0.002, 16.585], [2.006, 6.022, 16.446], [2.005, 2.011, 16.645], [6.015, 6.021, 16.645], [6.015, 2.012, 16.446], [1.993, 4.181, 18.334], [2.023, 7.846, 18.335], [6.032, 3.836, 18.335], [6.003, 8.191, 18.334], [3.868, 6.022, 18.346], [4.153, 1.999, 18.346], [8.163, 6.009, 18.347], [7.878, 2.012, 18.346], [4.005, 4.012, 20.142], [4.007, 0.002, 20.146], [-0.003, 4.012, 20.146], [-0.004, 0.002, 20.142], [2.005, 6.022, 20.296], [2.005, 2.012, 20.004], [6.015, 6.022, 20.004], [6.015, 2.012, 20.296]]}}, {"contact_face": "(111)", "contact_strains_percent": [5.2, 1.3], "area_angstrom2": 80.4, "formula": "As38Ga40Ir64V21", "electron_barrier_eV": 0.82, "hole_barrier_eV": 0.41, "interface_energy_J_per_m2": 1.52, "rough_electron_barriers_at_the_semiconductors_upper_and_lower_faces_from_the_field_in_its_middle_eV": [0.94, 0.7], "depth_of_the_deepest_atom_whose_bonding_differs_from_the_bulks_angstrom": 4.3, "k_mesh": [6, 2, 1], "largest_force_eV_per_angstrom": 0.109, "relaxation_settled": true, "thickest_mixed_layer_angstrom": 0.2, "contact_atoms": 85, "contact_atoms_over_3.6_angstrom_from_the_semiconductors": 60, "structure_from_the_learned_potential": {"lattice_angstrom": [[4.01, 4.01, 0.0], [-12.029, 8.019, 0.0], [5.143, -1.344, 36.953]], "species": ["V", "V", "V", "Ir", "Ir", "Ir", "Ir", "Ir", "Ir", "Ir", "Ir", "Ir", "V", "V", "V", "Ir", "Ir", "Ir", "Ir", "Ir", "Ir", "Ir", "Ir", "Ir", "As", "As", "Ga", "Ga", "As", "Ga", "Ir", "Ga", "As", "As", "Ga", "Ga", "Ga", "Ga", "Ga", "As", "As", "As", "As", "As", "Ga", "Ga", "Ga", "Ga", "Ga", "As", "As", "As", "As", "As", "Ga", "Ga", "Ga", "Ga", "Ga", "As", "As", "As", "As", "As", "Ga", "Ga", "Ga", "Ga", "Ga", "As", "As", "As", "As", "As", "Ga", "Ga", "Ga", "Ga", "Ga", "As", "As", "As", "As", "As", "Ga", "Ga", "Ga", "Ga", "Ga", "As", "As", "As", "As", "As", "Ga", "Ga", "Ga", "Ga", "Ga", "Ga", "As", "As", "As", "Ir", "Ir", "Ir", "Ir", "Ir", "Ir", "Ir", "Ir", "V", "Ir", "V", "V", "Ir", "Ir", "Ir", "Ir", "Ir", "Ir", "Ir", "Ir", "Ir", "V", "V", "V", "V", "V", "V", "Ir", "Ir", "Ir", "Ir", "Ir", "Ir", "Ir", "Ir", "Ir", "V", "V", "V", "Ir", "Ir", "Ir", "Ir", "Ir", "Ir", "Ir", "Ir", "Ir", "V", "V", "V", "Ir", "Ir", "Ir", "Ir", "Ir", "Ir", "Ir", "Ir", "Ir"], "cartesian_positions_angstrom": [[-8.906, 8.927, -13.585], [-2.191, 2.324, -13.531], [-3.546, 7.604, -13.53], [-0.243, 4.288, -13.593], [-6.168, 8.325, -13.621], [-8.177, 6.317, -13.602], [-6.888, 11.001, -13.603], [-5.508, 5.693, -13.574], [2.47, 3.625, -13.566], [-0.865, 6.95, -13.564], [-2.87, 4.956, -13.559], [0.485, 1.615, -13.575], [-5.747, 9.93, -11.627], [-4.456, 4.503, -11.594], [0.859, 3.104, -11.558], [-7.773, 7.882, -11.483], [-1.082, 1.154, -11.432], [-8.483, 10.485, -11.42], [-7.093, 5.188, -11.4], [0.312, 5.764, -11.39], [-2.434, 6.496, -11.385], [-1.72, 3.822, -11.368], [-5.131, 7.29, -11.346], [-10.435, 8.473, -11.338], [-6.336, 8.732, -9.551], [1.951, 2.113, -9.51], [-3.541, 7.578, -9.374], [-0.87, 6.774, -9.433], [-5.732, 5.803, -9.377], [-7.984, 11.902, -9.35], [-3.414, 4.844, -9.334], [-8.95, 7.355, -9.363], [1.568, 5.143, -9.281], [-1.473, 3.419, -8.974], [0.224, 4.026, -7.235], [-3.891, 4.076, -7.081], [-3.965, 8.051, -7.041], [-11.418, 7.964, -6.962], [-8.868, 7.962, -6.954], [0.046, 2.02, -5.736], [-8.022, 6.027, -5.689], [-8.037, 9.961, -5.712], [0.008, 6.032, -5.747], [-4.026, 6.042, -5.648], [-6.015, 10.024, -4.253], [-2.005, 6.015, -4.253], [-6.015, 6.015, -4.253], [2.005, 2.005, -4.253], [-2.005, 2.005, -4.253], [-10.024, 8.019, -2.835], [-6.015, 4.01, -2.835], [-6.015, 8.019, -2.835], [2.005, 4.01, -2.835], [-2.005, 4.01, -2.835], [-4.01, 8.019, -1.418], [0.0, 4.01, -1.418], [-4.01, 4.01, -1.418], [-8.019, 8.019, -1.418], [0.0, 0.0, -1.418], [-8.019, 6.015, 0.0], [0.0, 6.015, 0.0], [-4.01, 6.015, 0.0], [-8.019, 10.024, 0.0], [0.0, 2.005, 0.0], [-2.005, 6.015, 1.418], [2.005, 2.005, 1.418], [-2.005, 2.005, 1.418], [-6.015, 6.015, 1.418], [-6.015, 10.024, 1.418], [-2.005, 8.019, 2.835], [2.005, 4.01, 2.835], [-2.005, 4.01, 2.835], [-6.015, 8.019, 2.835], [-10.024, 8.019, 2.835], [0.0, 4.01, 4.253], [-8.019, 8.019, 4.253], [0.0, 0.0, 4.253], [-4.01, 4.01, 4.253], [-4.01, 8.019, 4.253], [-0.006, 6.002, 5.71], [-8.087, 10.033, 5.714], [-0.067, 2.015, 5.629], [-4.013, 6.003, 5.641], [-8.007, 6.017, 5.666], [-6.022, 9.992, 7.063], [1.847, 2.066, 7.102], [-5.998, 5.996, 7.1], [-2.066, 5.944, 7.108], [-1.982, 2.013, 7.148], [-5.524, 8.017, 8.348], [-5.585, 3.921, 8.41], [-10.252, 8.026, 8.472], [1.907, 4.042, 8.582], [-1.924, 4.007, 8.667], [-8.167, 11.604, 10.075], [0.009, 4.538, 10.177], [-3.723, 3.437, 10.27], [-2.769, 8.091, 10.419], [-6.447, 8.148, 10.494], [-9.223, 9.002, 10.457], [-8.568, 6.152, 10.57], [-4.206, 5.968, 10.731], [-0.053, 2.021, 10.742], [0.026, 5.913, 12.315], [-8.047, 7.866, 12.402], [-8.634, 10.598, 12.376], [-10.758, 8.66, 12.458], [-1.949, 3.94, 12.498], [-2.624, 6.578, 12.532], [-5.378, 7.198, 12.542], [-7.371, 5.237, 12.546], [-6.009, 9.954, 12.635], [-1.38, 1.157, 12.565], [-4.724, 4.492, 12.666], [0.762, 3.342, 12.663], [-3.539, 3.443, 14.62], [-9.584, 7.473, 14.623], [-4.912, 8.78, 14.653], [1.845, 2.139, 14.631], [-7.587, 9.449, 14.631], [-0.882, 2.784, 14.652], [1.068, 4.837, 14.683], [-4.191, 6.127, 14.694], [-2.239, 8.112, 14.712], [-1.564, 5.384, 14.572], [3.728, 4.02, 14.6], [-6.904, 6.725, 14.642], [-3.85, 7.563, 16.881], [-2.49, 2.241, 16.884], [-9.177, 8.914, 16.873], [-6.454, 8.345, 16.83], [-1.052, 6.999, 16.837], [0.271, 1.659, 16.809], [-5.746, 5.682, 16.842], [-0.413, 4.321, 16.851], [-7.086, 11.02, 16.824], [-8.446, 6.345, 16.819], [-3.085, 4.978, 16.831], [2.258, 3.676, 16.816], [-4.678, 4.466, 18.997], [0.651, 3.133, 19.003], [-6.017, 9.841, 19.006], [-7.321, 5.198, 18.995], [-1.956, 3.861, 19.013], [-8.653, 10.546, 19.004], [-2.628, 6.55, 19.004], [-1.282, 1.213, 19.012], [-7.988, 7.88, 19.016], [-5.326, 7.23, 19.022], [0.033, 5.871, 19.03], [-10.668, 8.552, 19.019], [-1.599, 5.326, 21.131], [3.757, 3.977, 21.148], [-6.963, 6.652, 21.127], [-4.183, 6.095, 21.184], [1.178, 4.757, 21.207], [-9.54, 7.424, 21.212], [-3.496, 3.439, 21.181], [1.837, 2.085, 21.202], [-4.839, 8.782, 21.195], [-2.175, 8.102, 21.18], [-0.834, 2.759, 21.21], [-7.523, 9.415, 21.192]]}, "structure_relaxed_in_r2scan": {"lattice_angstrom": [[4.01, 4.01, 0.0], [-12.029, 8.019, 0.0], [5.09, -1.349, 36.878]], "species": ["V", "V", "V", "Ir", "Ir", "Ir", "Ir", "Ir", "Ir", "Ir", "Ir", "Ir", "V", "V", "V", "Ir", "Ir", "Ir", "Ir", "Ir", "Ir", "Ir", "Ir", "Ir", "As", "As", "Ga", "Ga", "As", "Ga", "Ir", "Ga", "As", "As", "Ga", "Ga", "Ga", "Ga", "Ga", "As", "As", "As", "As", "As", "Ga", "Ga", "Ga", "Ga", "Ga", "As", "As", "As", "As", "As", "Ga", "Ga", "Ga", "Ga", "Ga", "As", "As", "As", "As", "As", "Ga", "Ga", "Ga", "Ga", "Ga", "As", "As", "As", "As", "As", "Ga", "Ga", "Ga", "Ga", "Ga", "As", "As", "As", "As", "As", "Ga", "Ga", "Ga", "Ga", "Ga", "As", "As", "As", "As", "As", "Ga", "Ga", "Ga", "Ga", "Ga", "Ga", "As", "As", "As", "Ir", "Ir", "Ir", "Ir", "Ir", "Ir", "Ir", "Ir", "V", "Ir", "V", "V", "Ir", "Ir", "Ir", "Ir", "Ir", "Ir", "Ir", "Ir", "Ir", "V", "V", "V", "V", "V", "V", "Ir", "Ir", "Ir", "Ir", "Ir", "Ir", "Ir", "Ir", "Ir", "V", "V", "V", "Ir", "Ir", "Ir", "Ir", "Ir", "Ir", "Ir", "Ir", "Ir", "V", "V", "V", "Ir", "Ir", "Ir", "Ir", "Ir", "Ir", "Ir", "Ir", "Ir"], "cartesian_positions_angstrom": [[-8.812, 8.894, -13.54], [-2.133, 2.25, -13.497], [-3.461, 7.581, -13.509], [-0.15, 4.247, -13.577], [-6.105, 8.303, -13.583], [-8.099, 6.258, -13.594], [-6.816, 10.95, -13.578], [-5.43, 5.646, -13.566], [2.535, 3.562, -13.572], [-0.794, 6.929, -13.542], [-2.803, 4.9, -13.576], [0.534, 1.598, -13.53], [-5.61, 9.917, -11.58], [-4.32, 4.492, -11.557], [1.014, 3.144, -11.505], [-7.676, 7.81, -11.474], [-1.021, 1.082, -11.426], [-8.41, 10.446, -11.432], [-6.966, 5.114, -11.406], [0.387, 5.736, -11.399], [-2.363, 6.449, -11.441], [-1.659, 3.777, -11.405], [-5.027, 7.257, -11.32], [-10.338, 8.469, -11.374], [-6.28, 8.705, -9.553], [2.044, 2.054, -9.497], [-3.429, 7.572, -9.355], [-0.833, 6.728, -9.408], [-5.582, 5.752, -9.352], [-7.836, 11.846, -9.362], [-3.214, 4.858, -9.314], [-8.814, 7.322, -9.34], [1.589, 5.071, -9.286], [-1.384, 3.327, -8.976], [0.184, 4.035, -7.159], [-3.745, 4.12, -7.06], [-3.965, 8.068, -7.042], [-11.375, 7.966, -6.931], [-8.885, 7.967, -6.951], [0.027, 2.019, -5.712], [-8.024, 6.038, -5.674], [-8.04, 9.96, -5.703], [0.012, 6.063, -5.739], [-4.033, 6.062, -5.629], [-6.015, 10.024, -4.253], [-2.005, 6.015, -4.253], [-6.015, 6.015, -4.253], [2.005, 2.005, -4.253], [-2.005, 2.005, -4.253], [-10.024, 8.019, -2.835], [-6.015, 4.01, -2.835], [-6.015, 8.019, -2.835], [2.005, 4.01, -2.835], [-2.005, 4.01, -2.835], [-4.01, 8.019, -1.418], [0.0, 4.01, -1.418], [-4.01, 4.01, -1.418], [-8.019, 8.019, -1.418], [0.0, 0.0, -1.418], [-8.019, 6.015, 0.0], [0.0, 6.015, 0.0], [-4.01, 6.015, 0.0], [-8.019, 10.024, 0.0], [0.0, 2.005, 0.0], [-2.005, 6.015, 1.418], [2.005, 2.005, 1.418], [-2.005, 2.005, 1.418], [-6.015, 6.015, 1.418], [-6.015, 10.024, 1.418], [-2.005, 8.019, 2.835], [2.005, 4.01, 2.835], [-2.005, 4.01, 2.835], [-6.015, 8.019, 2.835], [-10.024, 8.019, 2.835], [0.0, 4.01, 4.253], [-8.019, 8.019, 4.253], [0.0, 0.0, 4.253], [-4.01, 4.01, 4.253], [-4.01, 8.019, 4.253], [-0.012, 6.004, 5.709], [-8.076, 10.032, 5.707], [-0.056, 2.015, 5.615], [-4.02, 6.004, 5.649], [-7.996, 6.02, 5.663], [-6.005, 10.013, 7.049], [1.858, 2.042, 7.077], [-5.993, 6.002, 7.116], [-2.07, 5.934, 7.117], [-1.973, 2.023, 7.12], [-5.517, 8.047, 8.35], [-5.592, 3.912, 8.41], [-10.254, 8.028, 8.47], [1.904, 4.035, 8.507], [-1.882, 3.993, 8.654], [-8.223, 11.594, 10.031], [0.069, 4.519, 10.153], [-3.695, 3.425, 10.25], [-2.727, 8.064, 10.453], [-6.458, 8.181, 10.491], [-9.237, 9.0, 10.469], [-8.525, 6.188, 10.552], [-4.242, 5.97, 10.657], [-0.025, 1.991, 10.684], [0.005, 5.895, 12.296], [-8.058, 7.866, 12.426], [-8.612, 10.603, 12.34], [-10.763, 8.712, 12.482], [-1.985, 3.956, 12.529], [-2.672, 6.562, 12.517], [-5.388, 7.198, 12.523], [-7.387, 5.247, 12.554], [-5.993, 9.941, 12.608], [-1.384, 1.211, 12.526], [-4.69, 4.543, 12.66], [0.686, 3.32, 12.651], [-3.587, 3.412, 14.626], [-9.617, 7.457, 14.609], [-4.947, 8.764, 14.644], [1.841, 2.15, 14.62], [-7.579, 9.431, 14.61], [-0.902, 2.748, 14.637], [1.088, 4.806, 14.672], [-4.22, 6.101, 14.676], [-2.247, 8.071, 14.67], [-1.513, 5.455, 14.524], [3.728, 4.049, 14.537], [-6.889, 6.764, 14.6], [-3.729, 7.7, 16.854], [-2.378, 2.346, 16.846], [-9.068, 9.037, 16.836], [-6.456, 8.315, 16.804], [-1.091, 6.966, 16.815], [0.262, 1.629, 16.781], [-5.799, 5.625, 16.812], [-0.448, 4.27, 16.816], [-7.122, 10.979, 16.804], [-8.469, 6.313, 16.815], [-3.113, 4.945, 16.821], [2.237, 3.647, 16.815], [-4.641, 4.488, 18.964], [0.68, 3.146, 18.964], [-6.005, 9.836, 18.971], [-7.318, 5.187, 18.983], [-1.957, 3.855, 18.994], [-8.654, 10.53, 18.981], [-2.636, 6.517, 18.967], [-1.284, 1.186, 18.969], [-7.977, 7.864, 18.975], [-5.316, 7.181, 18.969], [0.043, 5.832, 18.966], [-10.652, 8.513, 18.961], [-1.448, 5.44, 21.091], [3.906, 4.082, 21.115], [-6.814, 6.765, 21.101], [-4.181, 6.043, 21.125], [1.178, 4.711, 21.135], [-9.534, 7.372, 21.141], [-3.53, 3.373, 21.111], [1.814, 2.014, 21.136], [-4.866, 8.705, 21.138], [-2.189, 8.051, 21.149], [-0.847, 2.707, 21.167], [-7.525, 9.377, 21.151]]}}, {"contact_face": "(100)", "contact_strains_percent": [5.2, 5.2], "area_angstrom2": 80.4, "formula": "As41Ga42Ir55V15", "electron_barrier_eV": 0.92, "hole_barrier_eV": 0.31, "interface_energy_J_per_m2": 0.94, "k_mesh": [4, 4, 1], "largest_force_eV_per_angstrom": 0.068, "relaxation_settled": true, "thickest_mixed_layer_angstrom": 0.0, "contact_atoms": 70, "contact_atoms_over_3.6_angstrom_from_the_semiconductors": 38, "structure_from_the_learned_potential": {"lattice_angstrom": [[4.01, 8.019, 0.0], [-8.019, 4.01, 0.0], [-5.506, -0.994, 35.784]], "species": ["Ir", "Ir", "Ir", "Ir", "V", "V", "Ir", "V", "V", "V", "Ir", "Ir", "Ir", "Ir", "Ir", "Ir", "Ir", "Ir", "Ir", "Ir", "As", "As", "As", "Ga", "Ga", "Ga", "Ga", "Ga", "Ga", "As", "As", "As", "As", "As", "Ga", "Ga", "Ga", "Ga", "Ga", "As", "As", "As", "As", "As", "Ga", "Ga", "Ga", "Ga", "Ga", "As", "As", "As", "As", "As", "Ga", "Ga", "Ga", "Ga", "Ga", "As", "As", "As", "As", "As", "Ga", "Ga", "Ga", "Ga", "Ga", "As", "As", "As", "As", "As", "Ga", "Ga", "Ga", "Ga", "Ga", "As", "As", "As", "As", "As", "Ga", "Ga", "Ga", "Ga", "Ga", "As", "As", "As", "As", "As", "Ga", "Ga", "Ga", "Ga", "Ga", "Ga", "As", "As", "As", "Ir", "Ir", "Ir", "Ir", "Ir", "Ir", "Ir", "Ir", "Ir", "Ir", "V", "V", "V", "Ir", "V", "V", "Ir", "Ir", "Ir", "Ir", "Ir", "Ir", "Ir", "Ir", "Ir", "Ir", "Ir", "Ir", "Ir", "Ir", "V", "V", "V", "V", "V", "Ir", "Ir", "Ir", "Ir", "Ir", "Ir", "Ir", "Ir", "Ir", "Ir", "Ir", "Ir", "Ir", "Ir", "Ir"], "cartesian_positions_angstrom": [[-3.305, 2.134, -14.242], [3.138, 6.748, -14.237], [-0.157, 4.387, -14.223], [-5.675, 5.332, -14.187], [-0.609, 1.756, -14.255], [0.236, 7.166, -14.218], [-2.747, 7.674, -14.16], [-2.258, 10.327, -14.2], [-3.046, 4.88, -14.16], [-5.316, 8.061, -14.14], [-0.95, 8.801, -12.577], [-7.343, 4.068, -12.59], [1.447, 5.675, -12.514], [1.881, 8.457, -12.563], [-1.371, 6.038, -12.482], [-4.6, 3.607, -12.402], [-1.754, 3.23, -12.37], [1.035, 2.846, -12.355], [-3.778, 9.322, -12.239], [-4.208, 6.443, -12.231], [-0.459, 1.459, -10.992], [-3.502, 1.85, -10.983], [-0.04, 4.644, -10.882], [-2.449, 7.665, -10.786], [-2.973, 4.842, -10.743], [-2.368, 10.699, -10.632], [2.617, 5.934, -10.312], [-5.663, 6.267, -10.162], [-1.984, 1.91, -9.009], [-6.036, 4.181, -8.686], [-5.878, 8.137, -8.566], [-1.998, 8.361, -8.536], [-2.098, 4.224, -8.423], [2.059, 7.632, -8.412], [-0.064, 7.906, -7.143], [-3.928, 8.026, -7.104], [0.107, 4.074, -7.138], [-7.941, 3.977, -7.083], [-4.129, 3.993, -7.076], [-4.016, 1.95, -5.705], [-4.025, 6.016, -5.67], [-3.979, 10.011, -5.641], [0.0, 2.024, -5.721], [-0.01, 5.993, -5.64], [2.005, 6.015, -4.253], [-2.005, 2.005, -4.253], [-2.005, 6.015, -4.253], [-2.005, 10.024, -4.253], [-6.015, 6.015, -4.253], [2.005, 8.019, -2.835], [-2.005, 4.01, -2.835], [-2.005, 8.019, -2.835], [-6.015, 4.01, -2.835], [2.005, 4.01, -2.835], [-4.01, 8.019, -1.418], [4.01, 8.019, -1.418], [0.0, 4.01, -1.418], [0.0, 8.019, -1.418], [-4.01, 4.01, -1.418], [-4.01, 10.024, 0.0], [0.0, 2.005, 0.0], [0.0, 6.015, 0.0], [-4.01, 2.005, 0.0], [-4.01, 6.015, 0.0], [-2.005, 6.015, 1.418], [-2.005, 10.024, 1.418], [-6.015, 6.015, 1.418], [2.005, 6.015, 1.418], [-2.005, 2.005, 1.418], [-2.005, 8.019, 2.835], [-6.015, 4.01, 2.835], [2.005, 4.01, 2.835], [2.005, 8.019, 2.835], [-2.005, 4.01, 2.835], [0.0, 4.01, 4.253], [0.0, 8.019, 4.253], [-4.01, 4.01, 4.253], [-4.01, 8.019, 4.253], [0.0, 0.0, 4.253], [-0.022, 6.014, 5.721], [-4.017, 1.988, 5.67], [-3.994, 6.003, 5.639], [-4.001, 10.054, 5.641], [0.052, 1.996, 5.705], [2.034, 6.093, 7.081], [-1.994, 1.887, 7.075], [-2.076, 6.12, 7.136], [-2.016, 10.112, 7.105], [-5.906, 5.954, 7.142], [-5.639, 8.072, 8.408], [-2.229, 3.913, 8.424], [-6.367, 4.022, 8.538], [-2.125, 8.156, 8.56], [1.828, 7.995, 8.686], [0.084, 4.021, 9.018], [-0.257, 8.366, 10.159], [-3.926, 8.634, 10.3], [3.326, 7.649, 10.63], [-2.852, 3.041, 10.737], [-5.676, 3.573, 10.792], [-2.652, 5.969, 10.877], [0.15, 2.503, 10.994], [0.54, 5.542, 10.997], [-0.437, 9.819, 12.227], [-3.315, 10.254, 12.237], [-0.85, 7.044, 12.348], [-1.243, 4.258, 12.376], [-1.612, 1.41, 12.399], [-4.045, 4.638, 12.488], [-3.683, 7.462, 12.501], [1.552, 3.879, 12.582], [1.936, 6.684, 12.594], [-6.803, 5.066, 12.597], [-2.066, 8.699, 14.136], [-2.891, 2.948, 14.151], [3.686, 7.748, 14.197], [-5.676, 3.253, 14.162], [-5.15, 6.251, 14.219], [0.232, 5.402, 14.251], [0.677, 8.355, 14.188], [-2.403, 5.871, 14.226], [-4.747, 9.144, 14.239], [-0.165, 2.709, 14.25], [-6.857, 5.039, 15.987], [-1.254, 4.272, 16.131], [-3.66, 7.476, 16.066], [1.934, 6.677, 16.033], [-0.453, 9.879, 16.102], [-4.054, 4.655, 16.021], [1.556, 3.859, 16.002], [-0.856, 7.074, 16.066], [-3.25, 10.273, 16.154], [-1.674, 1.456, 16.066], [-5.263, 6.218, 17.886], [0.439, 5.473, 17.888], [-2.003, 8.548, 17.929], [3.533, 7.912, 17.866], [-2.935, 2.991, 17.875], [-5.629, 3.539, 17.896], [0.036, 2.591, 17.87], [-2.493, 5.912, 17.906], [-4.938, 9.038, 17.901], [0.738, 8.247, 17.897], [-6.879, 5.064, 19.78], [-1.243, 4.238, 19.633], [-3.666, 7.475, 19.767], [1.958, 6.68, 19.742], [-0.442, 9.88, 19.709], [-4.055, 4.668, 19.742], [1.532, 3.854, 19.777], [-0.837, 7.083, 19.762], [-3.247, 10.276, 19.661], [-1.643, 1.45, 19.68]]}, "structure_relaxed_in_r2scan": {"lattice_angstrom": [[4.01, 8.019, 0.0], [-8.019, 4.01, 0.0], [-5.487, -0.981, 35.716]], "species": ["Ir", "Ir", "Ir", "Ir", "V", "V", "Ir", "V", "V", "V", "Ir", "Ir", "Ir", "Ir", "Ir", "Ir", "Ir", "Ir", "Ir", "Ir", "As", "As", "As", "Ga", "Ga", "Ga", "Ga", "Ga", "Ga", "As", "As", "As", "As", "As", "Ga", "Ga", "Ga", "Ga", "Ga", "As", "As", "As", "As", "As", "Ga", "Ga", "Ga", "Ga", "Ga", "As", "As", "As", "As", "As", "Ga", "Ga", "Ga", "Ga", "Ga", "As", "As", "As", "As", "As", "Ga", "Ga", "Ga", "Ga", "Ga", "As", "As", "As", "As", "As", "Ga", "Ga", "Ga", "Ga", "Ga", "As", "As", "As", "As", "As", "Ga", "Ga", "Ga", "Ga", "Ga", "As", "As", "As", "As", "As", "Ga", "Ga", "Ga", "Ga", "Ga", "Ga", "As", "As", "As", "Ir", "Ir", "Ir", "Ir", "Ir", "Ir", "Ir", "Ir", "Ir", "Ir", "V", "V", "V", "Ir", "V", "V", "Ir", "Ir", "Ir", "Ir", "Ir", "Ir", "Ir", "Ir", "Ir", "Ir", "Ir", "Ir", "Ir", "Ir", "V", "V", "V", "V", "V", "Ir", "Ir", "Ir", "Ir", "Ir", "Ir", "Ir", "Ir", "Ir", "Ir", "Ir", "Ir", "Ir", "Ir", "Ir"], "cartesian_positions_angstrom": [[-3.32, 2.086, -14.246], [3.097, 6.793, -14.23], [-0.14, 4.369, -14.216], [-5.69, 5.282, -14.172], [-0.598, 1.67, -14.207], [0.254, 7.187, -14.183], [-2.725, 7.669, -14.165], [-2.23, 10.333, -14.152], [-3.059, 4.862, -14.138], [-5.325, 8.052, -14.082], [-0.957, 8.784, -12.562], [-7.338, 4.035, -12.572], [1.446, 5.666, -12.499], [1.859, 8.449, -12.535], [-1.374, 6.018, -12.499], [-4.589, 3.576, -12.405], [-1.755, 3.21, -12.407], [1.033, 2.838, -12.372], [-3.77, 9.291, -12.274], [-4.2, 6.434, -12.267], [-0.45, 1.456, -10.966], [-3.529, 1.824, -10.959], [-0.056, 4.648, -10.883], [-2.428, 7.644, -10.784], [-2.993, 4.825, -10.744], [-2.396, 10.726, -10.597], [2.585, 5.973, -10.296], [-5.668, 6.284, -10.167], [-1.978, 1.906, -9.009], [-6.035, 4.216, -8.663], [-5.884, 8.145, -8.567], [-2.008, 8.423, -8.546], [-2.093, 4.211, -8.422], [2.056, 7.648, -8.373], [-0.086, 7.914, -7.136], [-3.93, 8.035, -7.104], [0.111, 4.069, -7.128], [-7.935, 3.989, -7.06], [-4.12, 4.001, -7.064], [-4.017, 1.955, -5.701], [-4.025, 6.026, -5.669], [-3.981, 10.013, -5.638], [0.001, 2.031, -5.705], [-0.009, 5.996, -5.639], [2.005, 6.015, -4.253], [-2.005, 2.005, -4.253], [-2.005, 6.015, -4.253], [-2.005, 10.024, -4.253], [-6.015, 6.015, -4.253], [2.005, 8.019, -2.835], [-2.005, 4.01, -2.835], [-2.005, 8.019, -2.835], [-6.015, 4.01, -2.835], [2.005, 4.01, -2.835], [-4.01, 8.019, -1.418], [4.01, 8.019, -1.418], [0.0, 4.01, -1.418], [0.0, 8.019, -1.418], [-4.01, 4.01, -1.418], [-4.01, 10.024, 0.0], [0.0, 2.005, 0.0], [0.0, 6.015, 0.0], [-4.01, 2.005, 0.0], [-4.01, 6.015, 0.0], [-2.005, 6.015, 1.418], [-2.005, 10.024, 1.418], [-6.015, 6.015, 1.418], [2.005, 6.015, 1.418], [-2.005, 2.005, 1.418], [-2.005, 8.019, 2.835], [-6.015, 4.01, 2.835], [2.005, 4.01, 2.835], [2.005, 8.019, 2.835], [-2.005, 4.01, 2.835], [0.0, 4.01, 4.253], [0.0, 8.019, 4.253], [-4.01, 4.01, 4.253], [-4.01, 8.019, 4.253], [0.0, 0.0, 4.253], [-0.029, 6.016, 5.706], [-4.023, 1.989, 5.668], [-3.993, 6.006, 5.64], [-4.001, 10.053, 5.638], [0.048, 1.998, 5.702], [2.022, 6.101, 7.061], [-1.999, 1.895, 7.065], [-2.068, 6.126, 7.129], [-2.022, 10.103, 7.104], [-5.911, 5.929, 7.137], [-5.651, 8.072, 8.375], [-2.214, 3.922, 8.423], [-6.421, 4.006, 8.545], [-2.137, 8.149, 8.569], [1.792, 7.999, 8.665], [0.091, 4.036, 9.01], [-0.279, 8.364, 10.172], [-3.977, 8.598, 10.297], [3.294, 7.626, 10.602], [-2.833, 3.021, 10.744], [-5.652, 3.586, 10.786], [-2.654, 5.956, 10.886], [0.171, 2.486, 10.961], [0.532, 5.562, 10.972], [-0.431, 9.834, 12.271], [-3.29, 10.267, 12.277], [-0.847, 7.05, 12.381], [-1.22, 4.264, 12.41], [-1.583, 1.428, 12.404], [-4.027, 4.639, 12.504], [-3.677, 7.459, 12.502], [1.563, 3.861, 12.538], [1.965, 6.692, 12.572], [-6.794, 5.055, 12.563], [-2.069, 8.706, 14.091], [-2.873, 2.947, 14.141], [3.67, 7.792, 14.154], [-5.674, 3.287, 14.167], [-5.196, 6.261, 14.186], [0.314, 5.409, 14.212], [0.73, 8.349, 14.176], [-2.381, 5.876, 14.222], [-4.792, 9.112, 14.232], [-0.096, 2.696, 14.248], [-6.84, 5.038, 16.017], [-1.221, 4.274, 16.088], [-3.654, 7.46, 16.054], [1.949, 6.67, 16.035], [-0.418, 9.883, 16.066], [-4.046, 4.653, 16.011], [1.566, 3.876, 16.036], [-0.819, 7.052, 16.059], [-3.239, 10.273, 16.084], [-1.651, 1.447, 16.054], [-5.254, 6.214, 17.861], [0.38, 5.454, 17.857], [-2.012, 8.612, 17.882], [3.56, 7.876, 17.857], [-2.895, 3.011, 17.846], [-5.623, 3.495, 17.865], [0.006, 2.621, 17.848], [-2.445, 5.885, 17.861], [-4.876, 9.07, 17.864], [0.764, 8.266, 17.86], [-6.868, 5.053, 19.715], [-1.208, 4.256, 19.636], [-3.642, 7.46, 19.68], [1.978, 6.679, 19.671], [-0.431, 9.859, 19.658], [-4.044, 4.665, 19.673], [1.559, 3.842, 19.697], [-0.828, 7.08, 19.684], [-3.224, 10.267, 19.633], [-1.622, 1.424, 19.652]]}}], "notes_on_the_results": {"notes": ["in cell 2 the two interfaces together are rich in the semiconductor's anions, as the search could choose among a face's endings and add atoms; a real contact with fewer to draw on could have another barrier", "at electron barriers under 0.23 eV the Fermi level is inside r²SCAN's own conduction band, whose electrons may hold the barrier up", "the search could add or remove atoms at the chemical potentials given, as if from a reservoir, and the interface energy includes what that gained; had the two crystals been their only source, with pure elements left over, the same cells would give 1.46 J/m², or less if those elements reacted in turn", "the calculated gap is 0.2 to 0.4 eV narrower than the measured one"]}, "run_times": ["structure search with the learned potential PET-MAD, 7 runs (124 to 183 atoms): 668 to 1,063 s each on 16 vCPUs (AMD EPYC, Intel Xeon).", "r²SCAN relaxation in our DFT code, 4 runs (124 to 163 atoms): 397 to 629 s each on 16 vCPUs (AMD EPYC, Intel Xeon).", "r²SCAN single point in our DFT code (131 atoms): 873 s on 16 vCPUs (AMD EPYC).", "r²SCAN single point in our DFT code (124 atoms): 219 s on 16 vCPUs (AMD EPYC).", "r²SCAN single point in our DFT code, 2 runs (153 to 163 atoms): 230 to 233 s each on 60 vCPUs (AMD EPYC, Intel Xeon)."]}